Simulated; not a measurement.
{"formula": "BaOsO4I", "space_group": "C2/m", "property": "refractive index and optical absorption", "method": {"name": "r²SCAN+rVV10 by independent particles, moved to HSE06's gap, without excitons, local fields, phonons or spin–orbit coupling", "program": "dft", "known_error": "We have no test on magnets, and in our tests on 54 other crystals with direct gaps over 1.2 eV, it missed the refractive index measured below the gap by 3% on average."}, "notes": ["Spin–orbit coupling, which is left out, may change the gap and this spectrum.", "The onsets share the error of HSE06's gap. We have no test on such magnets, and in our tests on 44 magnetic insulators of 3d metals HSE06 missed the measured gap by 0.7 eV on average.", "Coordinates of k are in the reciprocal axes of the conventional cell.", "The remaining notes are on the crystal's structure and ground state.", "r²SCAN+rVV10 can choose the wrong magnetic order, or give one to a crystal that really has none."], "caution": "Some of these results are doubtful; see the notes after them.", "structure": {"cell": {"a": 14.095, "b": 6.611, "c": 6.817, "beta": 95.82}, "sites": [["Ba", "4i", 0.2758, 0, 0.2377], ["Os", "4i", 0.4163, 0, 0.815], ["O", "4i", 0.4017, 0, 0.5578], ["O", "4i", 0.4557, 0, 0.1452], ["O", "8j", 0.1357, 0.2715, 0.1286], ["I", "4i", 0.1445, 0, 0.6506]], "relaxed_in": "r²SCAN+rVV10", "starting_structure": "a calculated one from the Alexandria database"}, "values": {"refractive_index_at_long_wavelengths": 2.13, "electronic_permittivity": 4.55, "refractive_index_at_589_nm": 2.42, "refractive_index_at_589_nm_by_polarisation": {"along b": 2.24, "along a": 2.28, "perpendicular to the ab plane": 2.72}, "birefringence_at_long_wavelengths": 0.165, "birefringence_at_589_nm": 0.486, "abbe_number": null, "onset_of_direct_absorption_at_1_per_μm_eV": 1.73, "onset_above_band_gap_eV": 0.02, "onset_of_direct_absorption_at_10_per_μm_eV": 2.27, "direct_absorption_at_589_nm_per_μm": 1.2, "efficiency_of_an_ideal_solar_cell_0.5_μm_thick_by_direct_absorption_percent": 23.3}, "ground_state": {"method": "r²SCAN+rVV10", "program": "dft", "energy_above_hull_meV_per_atom": 87, "magnetic_order": "antiferromagnetic"}, "notes_on_the_results": {"notes": ["Every transition is moved up by 1.19 eV, which makes the least direct gap 1.73 eV, as in HSE06. That is also its band gap, to within 0.02 eV.", "The transition across r²SCAN+rVV10's least direct gap, at the zone-boundary point k = (1, 0, 0), is weak: its Kane energy 2|p|²/m is 0.02 eV, as a mean over polarisations. No transition at that point up to 3.0 eV higher has a mean Kane energy of 1 eV.", "Some polarisation reaches 1 per μm at 1.73 eV, and at 1.88 eV all of them do, a spread of 0.15 eV. The first polarisation lies along b and the last nearly perpendicular to the bc plane, 90° apart.", "Up to 9 eV, the mean ε₂, smoothed by 0.1 eV, has 6 peaks, of which the lowest in energy and the most prominent are 0.53 at 1.9 eV, 2.5 at 2.3 eV, 3.6 at 3.4 eV and 4.3 at 5.0 eV.", "Light of 589 nm lies above the direct gap, so the index there is the real part of a complex one, which we haven't tested and which can change fast with the wavelength. The mean index doesn't rise from 656 nm to 486, where it is 2.27 and 2.13, so it has no Abbe number.", "Sunlight (AM1.5G) offers 22.0 mA/cm² above the band gap of 1.72 eV, of which a film 500 nm thick on a mirror, with no reflection at its front, absorbs 18.0. With only the radiative loss of a perfect absorber with that gap, a film's efficiency would be 23.3%. That is as uncertain as the absorption near the edge.", "The shift exceeds the gap that it corrects, so the strength of the absorption near the edge is uncertain. Where that absorption is strong, the index is uncertain too, even at long wavelengths. In a magnet one shift for all transitions is crude, and those within an ion's own shell, which colour many such crystals, are missing. If p, d or f levels of Os and I form a band edge, spin–orbit coupling mixes them, which can brighten a weak or forbidden transition, though not one that parity forbids, and can shrink the spread between polarisations.", "The remaining notes are on the crystal's structure and ground state.", "The crystal's relaxation moved far from the starting structure.", "Where a spin is spread over several atoms, as here, the gap in r²SCAN+rVV10 was typically about half of HSE06's in our tests."]}, "run_times": {"this_property": ["HSE06 single point with band energies (14 atoms, 30 k-points, bands at 5 k-points, spin-polarised): 78 s on 16 vCPUs (Intel Xeon).", "r²SCAN+rVV10 single point with independent-particle optics (14 atoms, 144 k-points, 72-point k-mesh for the optics, 147 bands, k·p interpolation between the k-points, spin-polarised): 81 s on 16 vCPUs (Intel Xeon).", "r²SCAN+rVV10 single point with independent-particle optics (14 atoms, 144 k-points, 1 k-point for the optics, 41 empty bands, spin-polarised): 74 s on 16 vCPUs (Intel Xeon).", "Together these used 62 vCPU-minutes."]}}